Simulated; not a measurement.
{"formula": "Nb2VZn", "space_group": "P4/mmm", "property": "orbital make-up of the electronic states", "method": {"name": "r²SCAN, with Löwdin's projections of the states", "program": "our DFT code", "known_error": "In our tests on 61 crystals, our DFT code and VASP agreed within 0.05 eV on a centre and 1 point on a share nine times in ten, but another choice of orbitals often changes a share by 10 to 60% of itself, and typically moves a centre by 0.1 eV, or by 0.3 for an early metal's d and 0.7 for a metal's p."}, "notes": ["Our DFT code projects the states on free atoms' orbitals, made orthogonal by Löwdin's method, and our own script averages over energy, so counts and shares are approximate.", "A shell's centre is the mean energy of the middle 80% of its filled states, over all its element's atoms, and its marks are the means around their 10% and 90% points. Its count includes its share of the bonds, so a formally empty shell has one too.", "In our tests against measurement (in arXiv:1505.05245 and arXiv:2007.11150), r²SCAN put the d states of Zn and Cd 1.6 to 3.2 eV too high.", "Energies are from the Fermi level, and states are counted down to −17 eV. A shell may have gaps between its marks, so its centre is a mean and needn't be a level. Weight in a distant band can pull a mark far out, and the centre too.", "Densities of states are of both spins, and are converged to about 5%, except beside narrow peaks and in dips. Those at the Fermi level are averaged over about 0.1 eV, so beside a steep edge they take in its tail.", "The rest of the states lies in shells that aren't named, such as most elements' outer s, or in no orbital, as between the atoms. Most metals' empty p shells aren't projected on, so their neighbours' counts and shares take in part of that weight."], "structure": {"cell": {"a": 3.25, "c": 5.997}, "sites": [["Nb", "2g", 0, 0, 0.242], ["V", "1c", 0.5, 0.5, 0], ["Zn", "1d", 0.5, 0.5, 0.5]], "relaxed_in": "r²SCAN", "starting_structure": "a calculated one from the Alexandria database"}, "values": {"filled_shells": {"Nb 4d": {"electrons_per_atom": 4.5, "centre_eV": -1.89, "lower_mark_eV": -4.2, "upper_mark_eV": -0.5}, "V 3d": {"electrons_per_atom": 3.9, "centre_eV": -1.31, "lower_mark_eV": -2.9, "upper_mark_eV": -0.3}, "Zn 3d": {"electrons_per_atom": 9.9, "centre_eV": -7.25, "lower_mark_eV": -7.4, "upper_mark_eV": -7.1}}, "states_at_the_fermi_level_per_eV_per_atom": 0.85, "mean_states_per_eV_per_atom_in_ranges_from_the_fermi_level": {"−1.5 to 0 eV": 1.18, "−0.3 to 0 eV": 0.94, "0 to 0.3 eV": 0.7, "0 to 1.5 eV": 0.72}, "shares_at_the_fermi_level_percent": {"Nb 4d": 52, "V 3d": 28, "Zn 3d": 1, "the rest": 19}, "states_at_the_fermi_level_per_eV_per_atom_of_its_element": {"Nb 4d": 0.89, "V 3d": 0.96, "Zn 3d": 0.019}}, "ground_state": {"method": "r²SCAN", "program": "our DFT code", "energy_above_hull_meV_per_atom": 92, "magnetic_order": "none"}, "notes_on_the_results": {"notes": ["Within 1.5 eV of the Fermi level the density of states, per eV and atom and averaged over about 0.1 eV, is highest (1.64) at −1.05 eV. It stays above half of that from −1.88 to +0.08 eV, which reaches beyond those 1.5 eV. Within 1.5 eV of the Fermi level it is lowest (0.48) at +0.45 eV."]}, "run_times": {"this_property": ["Our DFT code, r²SCAN single point with density of states (4 atoms, 726 k-points, 4,400-point k-mesh for the density of states): 39 s on 4 vCPUs (Intel Xeon)."]}}